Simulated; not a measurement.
{"formula": "RbLuSe4", "space_group": "P4/nbm", "property": "relaxed structure and formation energy", "method": {"name": "r²SCAN+rVV10", "program": "dft"}, "notes": ["A learned potential took the relaxation's first steps, and DFT finished it. No distortion of lower symmetry was looked for, except any that an order of spins or orbitals brings, so the crystal may be unstable against one.", "The hull is built from a list of measured and predicted phases of these elements, in the same method. Most of those were relaxed by a learned potential and then loosely by DFT, which in a few left the potential's cell as it was.", "The formation energy is relative to bcc Rb, hcp Lu (ferromagnetic in r²SCAN+rVV10, unlike the real metal; the moments lower that metal by about 25 meV per Lu atom) and trigonal Se.", "Our list of phases has no other structure of this formula, so none was compared."], "caution": "Some of these results are doubtful; see the notes after them.", "structure": {"origin_choice": 2, "cell": {"a": 6.183, "c": 8.446}, "sites": [["Rb", "2a", 0.25, 0.25, 0], ["Lu", "2b", 0.25, 0.25, 0.5], ["Se", "8m", 0.1125, 0.8875, 0.303]], "relaxed_in": "r²SCAN+rVV10", "before_relaxation": {"source": "a guess, made by putting other elements into a structure that a learned potential had relaxed, and scaling its cell", "space_group": "P4/nbm", "origin_choice": 2, "cell": {"a": 6.212, "c": 8.73}, "sites": [["Rb", "2a", 0.25, 0.25, 0], ["Lu", "2b", 0.25, 0.25, 0.5], ["Se", "8m", 0.1164, 0.8836, 0.2908]]}}, "values": {"formation_energy_eV_per_atom": -1.306, "energy_above_hull_meV_per_atom": 8, "cohesive_energy_eV_per_atom": 4.01, "band_gap_eV": 0.63, "gap_is_direct": false, "least_direct_gap_eV": 1.55, "density_g_per_cm3": 5.93, "volume_Å3_per_atom": 26.91, "magnetic_order": "none", "dimensions_of_bonding": 3, "is_polar": false, "nearest_neighbours_Å": {"Se–Se": 2.4, "Lu–Se": 2.92, "Rb–Se": 3.51}, "neighbours": {"Rb": "8 Se at 3.51 Å", "Lu": "8 Se at 2.92 Å [LuSe₈ square antiprism]", "Se": "1 Se at 2.40 Å, 2 Lu at 2.92 Å and 2 Rb at 3.51 Å"}, "lowest_mixture_of_other_formulas": [{"formula": "RbLuSe2", "space_group": "R-3m", "share_of_atoms": 0.667, "formation_energy_eV_per_atom": -1.97, "structure_is_from": "the Materials Project"}, {"formula": "Se", "share_of_atoms": 0.333}], "energy_above_that_mixture_meV_per_atom": 8}, "notes_on_the_results": {"notes": ["With a gap as narrow as this crystal's, r²SCAN+rVV10 can put the wrong valley lowest, as it does in Ge.", "Through its 8 Se, Lu shares edges with 4 Lu. That count leaves out Rb.", "No moments survive from a start with parallel spins.", "The band gap is indirect, from Γ to a point near k = (0.27, 0.27, 0.03). The least direct gap lies at Γ. Here k is in the reciprocal axes of the conventional cell.", "At its size, the gap in r²SCAN+rVV10 is typically 20 to 40% too narrow, by our tests, and can be under half the real one."], "on_the_method": {"known_error": "On compounds with a large volume per atom in our tests, it missed measured formation enthalpies by 0.06 eV per atom and volumes by 1.7% on average. Its competing phases and elements may have used any of our builds. Put on one zero, their energies agreed within 0.13 meV per atom in nine of ten, but about one magnetic run in fifty ended in another state."}}, "run_times": {"relaxation_and_ground_state": ["The learned potential PET-MAD, first guess at the structure, which DFT may not use (12 atoms): 8 s on 4 vCPUs (AMD EPYC).", "r²SCAN+rVV10 single point, 3 runs (12 atoms): from 19 s (36 k-points, spin-polarised) to 41 s (256 k-points) on 4 vCPUs (Intel Xeon), summing to 90 s.", "r²SCAN+rVV10 relaxation (12 atoms, 64 k-points, 6 steps): 14 s on 16 vCPUs (Intel Xeon).", "r²SCAN+rVV10 single point with band energies (12 atoms, 72 k-points, bands at 62 k-points): 9 s on 16 vCPUs (Intel Xeon).", "r²SCAN+rVV10 single point with band energies, 2 runs (12 atoms, 72 k-points): 26 s (bands at 14 k-points) and 26 s (bands at 11 k-points) on 4 vCPUs (Intel Xeon).", "Together these used 16 vCPU-minutes."]}}